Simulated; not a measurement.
{"formula": "Ca2Pd2In3", "space_group": "C2/m", "property": "Bader charges", "method": {"name": "r²SCAN, with Bader's analysis of the density", "program": "our DFT code", "known_error": "In our tests on over 100 crystals, our DFT code's and VASP's mean charges of an element differed by 0.01 e in the median, and by about 0.3 e at most, in perchlorates, where our DFT code's match a calculation with all the electrons."}, "notes": ["Sites are numbered by element in the order of the structure's list, and are given only where an element's atoms differ by 0.05 e or more.", "A Bader charge is not an oxidation state: in a salt it's usually smaller, and in an alloy it also counts how the atoms share the space.", "Our own script averages the atoms' charges, and gives any maximum of the density on a bond between two like atoms of a non-metal or metalloid to those atoms.", "Electrons between the atoms, as in an electride, count as an atom's unless the density has a maximum there."], "values": {"mean_charges_e": {"Ca": 1.38, "Pd": -1.16, "In": -0.15}, "charges_of_unlike_sites_e": {"In1": -0.09, "In2": -0.18}, "mean_basin_volumes_Å3": {"Ca": 14.8, "Pd": 26.1, "In": 26.2}}, "structure": {"cell": {"a": 10.432, "b": 4.471, "c": 7.533, "beta": 114.03}, "sites": [["Ca", "4i", 0.355, 0, 0.2188], ["Pd", "4i", 0.3687, 0, 0.7986], ["In", "2a", 0, 0, 0], ["In", "4i", 0.1342, 0, 0.4483]], "relaxed_in": "r²SCAN", "starting_structure": "a calculated one from the Alexandria database"}, "ground_state": {"method": "r²SCAN", "program": "our DFT code", "energy_above_hull_meV_per_atom": 35, "magnetic_order": "none"}, "run_times": {"this_property": ["Our DFT code, r²SCAN single point with Bader charges (7 atoms, 576 k-points): 9 s on 16 vCPUs (AMD EPYC)."]}}